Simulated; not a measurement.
{"formula": "SrMg9Ag3", "space_group": "C2/m", "property": "relaxed structure and formation energy", "method": {"name": "r²SCAN", "program": "dft", "known_error": "On alloys and other crystals with few anions or none in our tests, it missed measured formation enthalpies by 0.05 eV per atom and volumes by 1.5% on average. Its competing phases and elements may have used any of our builds. Put on one zero, their energies agreed within 0.13 meV per atom in nine of ten, but about one magnetic run in fifty ended in another state."}, "notes": ["A learned potential took the relaxation's first steps, and DFT finished it. No distortion of lower symmetry was looked for, except any that an order of spins or orbitals brings, so the crystal may be unstable against one.", "The hull is built from a list of measured and predicted phases of these elements, in the same method. Most of those were relaxed by a learned potential and then loosely by DFT, which in a few left the potential's cell as it was.", "In our tests the cohesive energies of 22 transition metals missed by 0.4 eV per atom on average, and a compound carries its elements' errors in proportion.", "The states at the Fermi level are averaged over about 0.1 eV.", "A label such as Mg1 counts that element's sites, in the structure's order.", "The formation energy is relative to fcc Sr (ferromagnetic in r²SCAN, unlike the real metal; the moments lower that metal by about 8 meV per Sr atom), hcp Mg and fcc Ag.", "Our list of phases has no other structure of this formula, so none was compared."], "structure": {"cell": {"a": 5.673, "b": 14.427, "c": 7.524, "beta": 109.87}, "sites": [["Sr", "2a", 0, 0, 0], ["Mg", "2c", 0, 0, 0.5], ["Mg", "8j", 0.0967, 0.3878, 0.2174], ["Mg", "8j", 0.1626, 0.179, 0.3427], ["Ag", "2d", 0, 0.5, 0.5], ["Ag", "4e", 0.25, 0.25, 0]], "relaxed_in": "r²SCAN", "before_relaxation": {"source": "a calculated one from the Alexandria database", "space_group": "C2/m", "cell": {"a": 5.683, "b": 14.434, "c": 7.709, "beta": 111.54}, "sites": [["Sr", "2a", 0, 0, 0], ["Mg", "2c", 0, 0, 0.5], ["Mg", "8j", 0.0998, 0.3886, 0.2144], ["Mg", "8j", 0.1742, 0.1785, 0.343], ["Ag", "2d", 0, 0.5, 0.5], ["Ag", "4e", 0.25, 0.25, 0]]}}, "values": {"formation_energy_eV_per_atom": -0.133, "energy_above_hull_meV_per_atom": 19, "cohesive_energy_eV_per_atom": 2.12, "band_gap_eV": 0.0, "states_at_fermi_level_per_eV_per_atom": 0.46, "unenhanced_sommerfeld_coefficient_mJ_per_K2_per_mol_of_atoms": 1.09, "density_g_per_cm3": 3.61, "volume_Å3_per_atom": 22.27, "magnetic_order": "none", "dimensions_of_bonding": 3, "is_polar": false, "nearest_neighbours_Å": {"Ag–Ag": 2.84, "Mg–Ag": 2.84, "Sr–Mg": 3.54}, "neighbours": {"Sr": "14 Mg at 3.54 to 3.76 Å and 6 Ag (2 at 3.87 and 4 at 3.88 Å)", "Mg1": "2 Ag at 2.84 Å, 8 Mg (4 at 3.01 and 4 at 3.11 Å) and 2 Sr at 3.76 Å [icosahedron]", "Mg2": "3 Ag (1 at 2.87, 1 at 2.88 and 1 at 2.89 Å), 7 Mg at 3.01 to 3.27 Å and 2 Sr at 3.60 and 3.62 Å [distorted icosahedron]", "Mg3": "3 Ag (1 at 2.97, 1 at 3.01 and 1 at 3.19 Å), 9 Mg at 3.03 to 3.50 Å and 1 Sr at 3.54 Å", "Ag1": "10 Mg (2 at 2.84, 4 at 2.87 and 4 at 3.19 Å) and 2 Sr at 3.87 Å [icosahedron]", "Ag2": "2 Ag at 2.84 Å, 8 Mg at 2.88 to 3.01 Å and 2 Sr at 3.88 Å [icosahedron]"}, "lowest_mixture_of_other_formulas": [{"formula": "SrMg4Ag2", "space_group": "P4_2/mnm", "share_of_atoms": 0.4, "formation_energy_eV_per_atom": -0.2, "structure_is_from": "Alexandria"}, {"formula": "Mg26Ag7", "space_group": "Fm-3", "share_of_atoms": 0.363, "formation_energy_eV_per_atom": -0.117, "structure_is_from": "the Materials Project"}, {"formula": "SrMg9Ag2", "space_group": "I4_1/amd", "share_of_atoms": 0.237, "formation_energy_eV_per_atom": -0.124, "structure_is_from": "Alexandria"}], "energy_above_that_mixture_meV_per_atom": 19}, "notes_on_the_results": {"notes": ["The relaxed crystal is itself among the listed phases, one from Alexandria.", "No moments survive from a start with parallel spins."]}, "run_times": {"relaxation_and_ground_state": ["The learned potential PET-MAD, first guess at the structure, which DFT may not use (13 atoms): 10 s on 4 vCPUs (AMD EPYC).", "r²SCAN single point, 2 runs (13 atoms): 17 s (120 k-points, light settings) and 22 s (36 k-points, spin-polarised) on 4 vCPUs (AMD EPYC).", "r²SCAN single point, 2 runs (13 atoms): 15 s (375 k-points) and 17 s (120 k-points, spin-polarised, light settings) on 16 vCPUs (AMD EPYC).", "r²SCAN relaxation, 2 runs (13 atoms, 5 steps): 17 s (160 k-points) and 95 s (375 k-points) on 16 vCPUs.", "r²SCAN single point with band energies (13 atoms, 192 k-points, bands at 243 k-points): 12 s on 16 vCPUs (AMD EPYC).", "Together these used 45 vCPU-minutes."]}}